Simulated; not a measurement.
{"what": "The passage of one Na atom through monolayer 1H-MoS₂ with two S vacancies, one in each face and as close as they can be, at 2% biaxial tension.", "series": ["Metals through monolayer 1H-MoS₂ with two S vacancies, one in each face and as close as they can be, at 2% biaxial tension (the metal changes)", "Na through monolayer 1H-MoS₂ with two S vacancies, one in each face and as close as they can be, under biaxial tension (the strain changes)"], "method": "Plane-wave PAW DFT in our DFT code, with a smooth cutoff about 450 eV, Gaussian smearing of 0.01 eV, a dipole correction and a search for lower electronic states at each minimum and top. Structures, and every value that names no other method, are from r²SCAN+rVV10 on Γ alone, at its own lattice constant. The values of HSE06+rVV10, rev-vdW-DF2, RPBE are single points at those structures, and not their own minima or saddles. HSE06's rVV10 has our DFT code's own fitted damping. RPBE has no dispersion. Each value under energies includes the change that r²SCAN+rVV10 gave on a Γ-centred 3×3 k-mesh. The periodic cell is neutral, with one guest, and the sheet free-standing, with no substrate, metal film or field. Energies are static, with no zero-point or thermal terms, and with collinear spin and no spin–orbit coupling.", "search": "The learned potential PET-MAD-S 1.6 proposed the structures: it dropped the atom on up to ten spots of each face (or of one, where they're alike) and put it at 16 random places in the sheet, all within 2.5 Å of the defect's middle, and relaxed 13 ways through, of which 1 had its minima relaxed in DFT. The minima and tops given here were then relaxed in r²SCAN+rVV10, with every atom free and the cell fixed, the tops by a climbing elastic band. The atom was also dropped into the widest channel in r²SCAN+rVV10 itself. The path is the lowest over all those hops, which may be joined through copies by symmetry. Hops that looked far lower than the highest weren't climbed. No path was tried on which the atom stays behind in place of one of the sheet's, so a lower route may exist.", "lab_check": "The barriers are unchecked, as we found no measured one for a metal's passage through a known opening. Against related measurements, mostly on supported sheets or bulk crystals, r²SCAN+rVV10 missed two of our marks. Taking a top under the free atom's energy plus 0.3 eV as passable, it gave 4 of 5 reported outcomes (3 of them inferred with DFT's help), but not the only one that was blocked, Au at bilayer silica. For K on graphene it gave a binding 46% (0.46 eV) stronger, and a height just over 7% lower, than those on graphite, against marks of 25% and 7%. It met our marks on 6 bond lengths in graphene's holes (1.2% off on average; 4 are EXAFS fits of N-doped carbon powders) and on adatoms' sites and magnetism (5 of 6 right, but not Co's site).", "known_errors": "The search can miss a lower path or minimum. A second one, with other random starts and twice the effort, moved 5 of 58 random cases' barriers by over 0.1 eV: one down by 0.4 eV (53%), and four up by 8 to 14%. Another learned potential led DFT to a barrier over 0.1 eV lower in 2 of 27 (by 4 to 5%), and to such a deeper minimum in 1 of 28 (by 7% of its binding). Cells about twice as large moved 10 barriers by 0.05 eV on average (1.5% of their mean, but 45% of the smallest), and their binding energies by up to 7%, though the cases that depend most on the k-mesh weren't among them. In 4 cases VASP, on the same structures, differed by up to 0.02 eV in the barrier (at most 8%) and up to 0.13 eV in the binding energy (29% of that one).", "definitions": "A minimum counts if the guest has pulled none of the sheet's atoms from its place and lies within 3.3 Å of the defect's axis, or else only where no other was found. A landing is the lowest such one that an atom dropped from that side relaxed into, which can lie within the sheet, or at which the proposed paths stopped at over 2.1 Å from the middle on that side, if the way from there has the same top. A barrier is the path's top over that landing, so it leaves out the energy to get away again afterwards. The binding energy is the free atom's and the empty sheet's, less that of the deepest minimum that counts, which needn't lie on the path. A height is over the sheet's middle plane, as that lies about the atom. The solid metal is bcc Na.", "empty_sheet": {"cell": "Mo27S52", "unstrained_lattice_constant_A": 3.172, "faces_are_alike": true, "widest_straight_channel_radius_to_the_nuclei_A": 1.77, "cell_moment_muB": {"r²SCAN+rVV10": 0.0, "HSE06+rVV10": 0.0, "rev-vdW-DF2": 0.0, "RPBE": 0.0}, "highest_filled_and_lowest_empty_level_from_the_upper_vacuum_eV": {"r²SCAN+rVV10": [-5.95, -5.02], "HSE06+rVV10": [-6.26, -4.85]}, "about": "This is the lowest form that was found from starts near the plain cut. One whose atoms have hopped to other sites could be lower.", "largest_move_as_the_opening_relaxed_A": 0.18}, "free_atom_moment_muB": {"r²SCAN+rVV10": 1.0, "HSE06+rVV10": 1.0, "rev-vdW-DF2": 1.0, "RPBE": 1.0}, "energies": {"barrier_from_above_eV": {"r²SCAN+rVV10": 4.81, "HSE06+rVV10": 4.01, "rev-vdW-DF2": 5.02, "RPBE": 5.27}, "binding_energy_eV": {"r²SCAN+rVV10": 2.59, "HSE06+rVV10": 2.71, "rev-vdW-DF2": 2.24, "RPBE": 2.01}, "top_over_the_free_atom_eV": {"r²SCAN+rVV10": 2.21, "HSE06+rVV10": 1.3, "rev-vdW-DF2": 2.78, "RPBE": 3.26}, "deepest_minimum_over_the_solid_metal_eV": {"r²SCAN+rVV10": -1.46}, "top_over_the_solid_metal_eV": {"r²SCAN+rVV10": 3.35}, "deepest_minimum_over_an_adatom_on_the_perfect_sheet_eV": {"r²SCAN+rVV10": -0.77, "HSE06+rVV10": -0.88, "rev-vdW-DF2": -0.75, "RPBE": -0.82}, "top_over_an_adatom_on_the_perfect_sheet_eV": {"r²SCAN+rVV10": 4.04, "HSE06+rVV10": 3.13, "rev-vdW-DF2": 4.28, "RPBE": 4.45}}, "agreement": {"barrier_from_above": "The 4 functionals span 1.26 eV (26% of r²SCAN+rVV10's value), and agree on the sign.", "binding_energy": "The 4 functionals span 0.70 eV (27% of r²SCAN+rVV10's value), and agree on the sign.", "top_over_the_free_atom": "The 4 functionals span 1.96 eV (89% of r²SCAN+rVV10's value), and agree on the sign."}, "rates": {"about": "log₁₀ of the passages a second of an atom at the upper landing, by Arrhenius's law with an assumed, and not calculated, attempt frequency of 10¹³ per second. It leaves out getting away on the far side, and the atom's leaving by easier ways.", "at_100_C": {"r²SCAN+rVV10": -52.0, "HSE06+rVV10": -41.2, "rev-vdW-DF2": -54.8, "RPBE": -58.2, "spread_in_decades": 17.0}, "at_400_C": {"r²SCAN+rVV10": -23.0, "HSE06+rVV10": -17.0, "rev-vdW-DF2": -24.6, "RPBE": -26.5, "spread_in_decades": 9.4}}, "landing_from_above": {"height_A": 2.83, "nearest_neighbours_A": {"S": [3.12, 3.12], "Mo": [3.28, 3.29, 3.44]}, "guest_hirshfeld_moment_muB": 0.0, "guest_bader_charge_e": 0.89, "largest_move_of_a_sheet_atom_A": 0.1, "cell_moment_muB": {"r²SCAN+rVV10": 1.0, "HSE06+rVV10": 1.0, "rev-vdW-DF2": 1.0, "RPBE": 1.0}, "highest_filled_and_lowest_empty_level_from_the_upper_vacuum_eV": {"r²SCAN+rVV10": [-4.99, -4.36], "HSE06+rVV10": [-5.44, -4.23]}}, "top_of_the_path": {"height_A": 0.0, "nearest_neighbours_A": {"Mo": [2.56, 2.71, 2.74]}, "guest_hirshfeld_moment_muB": 0.01, "guest_bader_charge_e": 0.74, "sheet_bonds_made": ["Mo–S from 4.19 to 2.52 Å", "Mo–S from 4.19 to 2.52 Å"], "largest_move_of_a_sheet_atom_A": 1.71, "cell_moment_muB": {"r²SCAN+rVV10": 1.0, "HSE06+rVV10": 1.0, "rev-vdW-DF2": 1.0, "RPBE": 1.0}, "highest_filled_and_lowest_empty_level_from_the_upper_vacuum_eV": {"r²SCAN+rVV10": [-5.65, -5.31], "HSE06+rVV10": [-5.98, -5.26]}, "energy_of_bending_the_sheet_alone_eV": 3.59}, "path": {"about": "From above to below, in r²SCAN+rVV10, without the finer mesh. Energies count from the landing from above, and the images' include the smearing's entropy.", "steps": [{"minimum_eV": 0.0, "height_A": 2.83, "nearest_neighbours_A": {"S": [3.12, 3.12], "Mo": [3.28, 3.29, 3.44]}}, {"hop": "climbed", "top_eV": 4.76, "images_height_A": [2.83, 2.6, 2.49, 1.22, 0.0, -1.33, -2.43, -2.6, -2.83], "images_eV": [0.0, 1.08, 2.6, 3.71, 4.76, 3.56, 2.61, 1.1, 0.0], "images_cell_moment_muB": [1.0, 1.0, 1.0, 1.0, 1.0, 1.0, 1.0, 1.0, 1.0]}, {"minimum_eV": 0.0, "height_A": -2.83, "nearest_neighbours_A": {"S": [3.12, 3.12], "Mo": [3.28, 3.29, 3.44]}}], "crosses_this_far_from_the_axis_A": 0.8}, "structures": {"about": "Cartesian positions in Å, from r²SCAN+rVV10, of the guest and of 24 of the sheet's atoms about its way.", "cell": [[14.561, 8.407, 0.0], [-14.561, 8.407, 0.0], [0.0, 0.0, 17.0]], "empty": ["Mo 3.17 -1.83 0.00", "Mo 1.47 0.85 0.00", "S 3.11 0.02 1.53", "S 3.11 0.02 -1.53", "Mo 4.81 0.94 0.00", "Mo -1.47 0.85 0.00", "Mo -3.22 3.69 0.00", "S -1.57 2.69 1.53", "S -1.57 2.69 -1.53", "Mo 0.00 3.67 0.00", "S 1.57 2.69 1.53", "S 1.57 2.69 -1.53", "Mo 3.22 3.69 0.00", "S 4.84 2.80 1.53", "S 4.84 2.80 -1.54", "Mo -3.17 -1.83 0.00", "S -1.54 -2.71 1.53", "S -1.54 -2.71 -1.53", "Mo 1.59 -4.63 0.00", "Mo 0.00 -1.69 0.00", "S 1.54 -2.71 1.53", "S 1.54 -2.71 -1.53", "S -3.11 0.02 1.53", "S -3.11 0.02 -1.53"], "landing_from_above": ["Na 0.00 0.31 2.82", "Mo 3.21 -1.84 -0.01", "Mo 1.55 0.80 -0.04", "S 3.16 0.01 1.53", "S 3.18 0.00 -1.56", "Mo 4.84 0.93 0.00", "Mo -1.55 0.80 -0.04", "Mo -3.22 3.69 0.00", "S -1.57 2.67 1.51", "S -1.58 2.70 -1.53", "Mo 0.00 3.68 -0.01", "S 1.57 2.67 1.51", "S 1.58 2.70 -1.53", "Mo 3.22 3.69 0.00", "S 4.85 2.79 1.53", "S 4.85 2.80 -1.53", "Mo -3.21 -1.84 -0.01", "S -1.55 -2.68 1.53", "S -1.55 -2.69 -1.54", "Mo 1.59 -4.62 0.01", "Mo 0.00 -1.65 -0.01", "S 1.55 -2.68 1.53", "S 1.55 -2.69 -1.54", "S -3.16 0.00 1.53", "S -3.18 0.00 -1.56"], "top_of_the_path": ["Na 0.72 0.44 0.00", "Mo 3.27 -1.92 0.00", "Mo 2.94 1.70 0.00", "S 3.42 -0.08 1.56", "S 3.42 -0.08 -1.56", "Mo 5.19 0.66 0.00", "Mo -1.95 0.88 0.00", "Mo -3.21 3.72 0.00", "S -1.61 2.73 1.54", "S -1.61 2.73 -1.54", "Mo -0.03 3.78 0.00", "S 1.65 3.00 1.56", "S 1.65 3.00 -1.56", "Mo 3.17 4.17 0.00", "S 4.72 2.72 1.47", "S 4.72 2.72 -1.47", "Mo -3.33 -1.92 0.00", "S -1.77 -2.86 1.60", "S -1.77 -2.86 -1.60", "Mo 1.60 -4.64 0.00", "Mo -0.23 -2.13 0.00", "S 1.57 -2.75 1.53", "S 1.57 -2.75 -1.53", "S -3.36 -0.10 1.60", "S -3.36 -0.10 -1.60"]}, "run_times": ["relaxation with r²SCAN+rVV10 in our DFT code (3 atoms): 6 s on 8 vCPUs (AMD EPYC).", "starting structures, relaxed by the learned potential PET-MAD-S 1.6 (79 atoms): 62 s on 4 vCPUs (AMD EPYC).", "r²SCAN+rVV10 relaxations in our DFT code, with searches for lower electronic states, 19 runs (79 to 80 atoms): 154 to 470 s each on 16 vCPUs (AMD EPYC, Intel Xeon).", "a search for resting places and paths, by the learned potential PET-MAD-S 1.6 (80 atoms): 1,200 s on 8 vCPUs (AMD EPYC).", "r²SCAN+rVV10 climbing elastic band in our DFT code, with a search for lower electronic states at its top (80 atoms): 2,688 s on 16 vCPUs (Intel Xeon).", "single points in our DFT code, with searches for lower electronic states, by r²SCAN+rVV10, rev-vdW-DF2, RPBE, 4 runs (1 to 80 atoms): 30 to 1,302 s each on 16 vCPUs (AMD EPYC, Intel Xeon).", "HSE06+rVV10 single point in our DFT code, started from r²SCAN+rVV10's, with searches for lower electronic states, 2 runs (80 atoms): 41 to 53 s each on one H100.", "single points in our DFT code, with searches for lower electronic states, by r²SCAN+rVV10 (79 atoms): 312 s on 16 vCPUs (Intel Xeon).", "HSE06+rVV10 single point in our DFT code, started from r²SCAN+rVV10's, with searches for lower electronic states, 2 runs (1 to 79 atoms): 17 to 44 s each on one H200.", "r²SCAN+rVV10 relaxation of the solid metal in our DFT code (1 atoms): 9 s on 8 vCPUs (AMD EPYC)."]}